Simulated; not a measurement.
{"series": "Core levels after adsorption of CoCp2 on the metals, nitrides and oxides that meet in selective deposition", "what_changes": "the surface", "about": "These values are gathered from the members' own records, and the series may have further members that aren't given here. A pair of members is compared in the methods that have both. The methods disagree on it if two put it in opposite orders, each by more than any stated margin, and it's otherwise too close to tell if one is within that margin. Signs are counted likewise. A percentage is null where the mean size is within the margin. Agreement between methods doesn't show that they're right.", "quantities": [{"quantity": "Co 2p3/2 binding energy from the Fermi level, in eV", "methods_and_checks": ["Plane-wave PAW DFT in VASP 6.6.1, as the difference of total energies with and without a core hole, corrected on a surface for the hole's periodic images. Each functional takes the same structure, which r²SCAN+rVV10 in our DFT code relaxed, mostly from a learned potential's proposal. Each element's binding energies are tied to one measured line, so the functionals' agreement on their size shows little, and it's their changes between members that test them. The runs have a frozen core, and on our test molecules r²SCAN's 2p shifts of Al, Si, P and S were on average 6 to 7% larger than all-electron PySCF's, by up to 0.6 eV, and some metals' were off by as large a share or more. A small shift whose initial- and final-state parts nearly cancel can be off by a larger one. A member with unlike atoms of an element gives the sort that its note names. Unless the quantity names an element, that atom can be of another element from one member to the next, as the one that binds comes first. Outside metals each face has its own zero, its vacuum level, so a change of binding energy between faces includes that of their potentials, and spectra wouldn't show it as it stands. Members can differ in their site and coverage, and their own records have the known errors."], "members": [{"member": "bare Co(0001)", "note": "2p3/2 of Co in CoCp2, bonded to 2 C, and to 4 Co of the surface; its own record has a doubt; its sort is unchecked against measurements", "r²SCAN": 777.95, "RPBE": 777.66, "PBEsol": 777.71}, {"member": "bare Ru(0001)", "note": "2p3/2 of Co in CoCp2, bonded to 10 C; its own record has a doubt; its sort is unchecked against measurements", "r²SCAN": 778.36, "RPBE": 778.31, "PBEsol": 778.32}, {"member": "Ru(0001), with a quarter layer of O in hcp hollows (2×2)", "note": "2p3/2 of Co in CoCp2, bonded to 10 C; its sort is unchecked against measurements", "r²SCAN": 779.52, "RPBE": 779.47, "PBEsol": 779.48}, {"member": "bare Mo(110)", "note": "2p3/2 of Co in CoCp2, bonded to 5 C, and to 4 Mo of the surface; its own record has a doubt; its sort is unchecked against measurements", "r²SCAN": 778.59, "RPBE": 778.66, "PBEsol": 778.68}], "agreement": {"margin": 0.1, "all methods": {"on_each_member's_sign": {"agree": 4, "disagree": 0}, "on_each_pair's_order": {"agree": 6, "disagree": 0}}, "RPBE against r²SCAN": {"on_each_member's_sign": {"agree": 4, "disagree": 0}, "on_each_pair's_order": {"agree": 6, "disagree": 0}, "mean_difference": -0.08, "mean_absolute_difference_as_percent_of_the_mean_size": 0.0, "mean_absolute_difference_in_changes_between_members_as_percent_of_their_mean_size": 21.9}, "PBEsol against r²SCAN": {"on_each_member's_sign": {"agree": 4, "disagree": 0}, "on_each_pair's_order": {"agree": 6, "disagree": 0}, "mean_difference": -0.0575, "mean_absolute_difference_as_percent_of_the_mean_size": 0.0, "mean_absolute_difference_in_changes_between_members_as_percent_of_their_mean_size": 20.0}}}, {"quantity": "C 1s binding energy from the Fermi level, in eV", "methods_and_checks": ["Plane-wave PAW DFT in VASP 6.6.1, as the difference of total energies with and without a core hole, corrected on a surface for the hole's periodic images. Each functional takes the same structure, which r²SCAN+rVV10 in our DFT code relaxed, mostly from a learned potential's proposal. Each element's binding energies are tied to one measured line, so the functionals' agreement on their size shows little, and it's their changes between members that test them. The runs have a frozen core, and on our test molecules r²SCAN's 2p shifts of Al, Si, P and S were on average 6 to 7% larger than all-electron PySCF's, by up to 0.6 eV, and some metals' were off by as large a share or more. A small shift whose initial- and final-state parts nearly cancel can be off by a larger one. A member with unlike atoms of an element gives the sort that its note names. Unless the quantity names an element, that atom can be of another element from one member to the next, as the one that binds comes first. Outside metals each face has its own zero, its vacuum level, so a change of binding energy between faces includes that of their potentials, and spectra wouldn't show it as it stands. Members can differ in their site and coverage, and their own records have the known errors."], "members": [{"member": "bare Co(0001)", "note": "1s of C in CoCp2, bonded to H and 2 C, and to 3 Co of the surface; its own record has a doubt; its sort is unchecked against measurements", "r²SCAN": 284.56, "RPBE": 284.57, "PBEsol": 284.67}, {"member": "bare Ru(0001)", "note": "1s of C in CoCp2, bonded to H, 2 C and Co, and to Ru of the surface; its sort is unchecked against measurements", "r²SCAN": 284.68, "RPBE": 284.78, "PBEsol": 284.88}, {"member": "Ru(0001), with a quarter layer of O in hcp hollows (2×2)", "note": "1s of C in CoCp2, bonded to H, 2 C and Co, and to Ru of the surface; its sort is unchecked against measurements", "r²SCAN": 284.94, "RPBE": 284.9, "PBEsol": 285.02}, {"member": "bare Mo(110)", "note": "1s of C in CoCp2, bonded to H and 2 C, and to 3 Mo of the surface; its own record has a doubt; its sort is unchecked against measurements", "r²SCAN": 284.45, "RPBE": 284.5, "PBEsol": 284.63}], "agreement": {"margin": 0.1, "all methods": {"on_each_member's_sign": {"agree": 4, "disagree": 0}, "on_each_pair's_order": {"agree": 5, "disagree": 0, "too_close_to_tell": 1}}, "RPBE against r²SCAN": {"on_each_member's_sign": {"agree": 4, "disagree": 0}, "on_each_pair's_order": {"agree": 5, "disagree": 0, "too_close_to_tell": 1}, "mean_difference": 0.03, "mean_absolute_difference_as_percent_of_the_mean_size": 0.0, "mean_absolute_difference_in_changes_between_members_as_percent_of_their_mean_size": 28.9}, "PBEsol against r²SCAN": {"on_each_member's_sign": {"agree": 4, "disagree": 0}, "on_each_pair's_order": {"agree": 5, "disagree": 0, "too_close_to_tell": 1}, "mean_difference": 0.142, "mean_absolute_difference_as_percent_of_the_mean_size": 0.1, "mean_absolute_difference_in_changes_between_members_as_percent_of_their_mean_size": 27.0}}}, {"quantity": "shift from the substrate's own line, of a surface atom that the species has changed, in eV", "methods_and_checks": ["Plane-wave PAW DFT in VASP 6.6.1, as the difference of total energies with and without a core hole, corrected on a surface for the hole's periodic images. Each functional takes the same structure, which r²SCAN+rVV10 in our DFT code relaxed, mostly from a learned potential's proposal. Each element's binding energies are tied to one measured line, so the functionals' agreement on their size shows little, and it's their changes between members that test them. The runs have a frozen core, and on our test molecules r²SCAN's 2p shifts of Al, Si, P and S were on average 6 to 7% larger than all-electron PySCF's, by up to 0.6 eV, and some metals' were off by as large a share or more. A small shift whose initial- and final-state parts nearly cancel can be off by a larger one. A member with unlike atoms of an element gives the sort that its note names. Unless the quantity names an element, that atom can be of another element from one member to the next, as the one that binds comes first. Outside metals each face has its own zero, its vacuum level, so a change of binding energy between faces includes that of their potentials, and spectra wouldn't show it as it stands. Members can differ in their site and coverage, and their own records have the known errors."], "members": [{"member": "bare Co(0001)", "note": "2p3/2 of surface Co bonded to H and 9 Co, and to C of the species; its own record has a doubt; its sort is unchecked against measurements", "r²SCAN": -0.08, "RPBE": -0.12, "PBEsol": -0.13}, {"member": "bare Ru(0001)", "note": "3d5/2 of surface Ru bonded to 9 Ru, and to C of the species; its sort is unchecked against measurements", "r²SCAN": -0.37, "RPBE": -0.36, "PBEsol": -0.33}, {"member": "Ru(0001), with a quarter layer of O in hcp hollows (2×2)", "note": "3d5/2 of surface Ru bonded to H and 9 Ru, and to C of the species; its sort is unchecked against measurements", "r²SCAN": -0.36, "RPBE": -0.34, "PBEsol": -0.32}, {"member": "bare Mo(110)", "note": "3d5/2 of surface Mo bonded to 10 Mo, and to C of the species; its own record has a doubt; its sort is unchecked against measurements", "r²SCAN": -0.18, "RPBE": -0.21, "PBEsol": -0.21}], "agreement": {"margin": 0.1, "all methods": {"on_each_member's_sign": {"agree": 3, "disagree": 0, "too_close_to_tell": 1}, "on_each_pair's_order": {"agree": 4, "disagree": 0, "too_close_to_tell": 2}}, "RPBE against r²SCAN": {"on_each_member's_sign": {"agree": 3, "disagree": 0, "too_close_to_tell": 1}, "on_each_pair's_order": {"agree": 4, "disagree": 0, "too_close_to_tell": 2}, "mean_difference": -0.01, "mean_absolute_difference_as_percent_of_the_mean_size": 10.1, "mean_absolute_difference_in_changes_between_members_as_percent_of_their_mean_size": 21.0}, "PBEsol against r²SCAN": {"on_each_member's_sign": {"agree": 3, "disagree": 0, "too_close_to_tell": 1}, "on_each_pair's_order": {"agree": 4, "disagree": 0, "too_close_to_tell": 2}, "mean_difference": 0.0, "mean_absolute_difference_as_percent_of_the_mean_size": 16.2, "mean_absolute_difference_in_changes_between_members_as_percent_of_their_mean_size": 32.4}}}]}